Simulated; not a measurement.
{"step": "Mo(N(CH3)2)* → Mo(CH3NCH2)* + H*", "face": "Mo₅Si₃(110)", "about": "Part of a network of reactions for the thermal atomic layer deposition of Mo5Si3 on itself. The slab was cut from the crystal at rev-vdW-DF2's lattice (a = 9.661, c = 4.905 Å), and is 6.8 Å thick, with its lowest 39% of atoms held and Si outermost. In rev-vdW-DF2 it had the lowest surface energy of 18 endings of 3 low-index faces that aren't polar, each in its smallest cell, at chemical potentials midway between those of the film's equilibria with its two neighbouring solids. In rev-vdW-DF2's tests of this slab with Cl, CO and an adatom, a finer k-mesh than the energies' moved an energy of adsorption by up to 0.01 eV (0.7%), a wider cell (where the site was the same) by 0.010 eV (0.5%), and more held layers by 0.11 eV (5.8%), where the percentages are of those energies' mean size.", "method": "Plane-wave PAW DFT in our DFT code. rev-vdW-DF2 made the structures and vibrations, from starts that learned potentials proposed, and r²SCAN+rVV10, optB88-vdW and RPBE are single points on those structures. optB88-vdW is close kin to rev-vdW-DF2, so their agreement shows little, and RPBE has no dispersion, so it binds large fragments too weakly. A star marks what is adsorbed. Each fragment is alone in its cell on a clean face, where a film that grows is crowded and rough. Energies are electronic, with no zero-point energy unless they say so. The slab is Mo30Si24, with its lowest 21 atoms held, in a cell of 1.01 nm² by 25 Å, with a dipole correction. Its k-mesh is 2×2 shifted for structures and 3×3 for energies, which are extrapolated from a Gaussian smearing of 0.2 eV. Each energy had a search for lower electronic states. rev-vdW-DF2's also tested for a magnet, and the other methods have spin only where it found one. Wavenumbers are with the slab held still, so by the reduced mass the stretch of a bond to one of its atoms is too low, by up to about half where that atom is much the lighter. Reactants and products are each at their lowest found, and apart, from runs that aren't among those timed here. Atoms count as bonded within 1.22 times the sum of their covalent radii plus 0.1 Å, and hollows of different stacking aren't told apart.", "search": "The learned potential PET-MAD began 18 scans and 40 guesses with the bonds half made, and refined the lowest, which it also tried at 24 other places. Another learned potential climbed from 32 copies of the lowest tops. DFT tried 3 of the lowest paths, and a lower one may exist. Moves between sites and conformers are taken to be faster than the step. One calculator jumped between all these structures, which is the likely cause of any warning on its trajectory's energy.", "known_errors": ["Against 15 barriers of small molecules on Ru, Rh, Ir and NiAl, derived from measurements (three are those of functionals that match molecular beams, one of them RPBE), the mean absolute error was 0.41 eV (46% of the mean size) in rev-vdW-DF2, 0.50 (55%) in r²SCAN+rVV10, 0.35 (39%) in optB88-vdW and 0.16 (18%) in RPBE. On average rev-vdW-DF2 put the 7 from the gas 0.56 eV (77%) too low, the 5 splittings on the surface 0.29 eV (31%) too low and the 3 recombinations 0.28 eV (22%) too high. In rev-vdW-DF2, 29 differences between them of over 0.2 eV (0.87 on average) were 58% off, and 86% had the right sign. So rev-vdW-DF2 missed our pass mark (0.2 eV and 25%, with differences under 50% off and 85% right in sign). RPBE met it. Trends between faces are barely tested. No measured case had a halogen, a precursor or a large ligand, or was on Mo or a silicide.", "In all 26 whole reactions that were checked against tabulated enthalpies (of metal halides, carbonyls and RuO₄), all four methods put the way from the gaseous precursor to the film too far uphill, by a mean 1.6 to 1.9 eV a molecule (47% to 57% of the mean size). Their spread doesn't show this error, and how it's shared among the steps is unknown.", "A random 162 steps were searched again on PET-MAD alone, about three times as hard and from another seed. In rev-vdW-DF2 its top was over 0.1 eV lower (about 14% of a typical barrier) in 24, and that much higher in 11. Only 10 of the lower ones were converged saddles that lead to the products, and those were at most 0.5 eV lower.", "As a test of the program alone, VASP made r²SCAN+rVV10 single points on the same structures for 1099 steps of smaller fragments without spin. Its barriers differed from our DFT code's by a mean 0.004 eV (0.6% of their mean size), and by at most 0.03."], "outcome": "The top is a saddle that was converged on DFT's forces, with a negative curvature along its mode. DFT relaxations from its two sides gave the structures before and after it. Those could stop at 0.05 eV/Å, so either may be a shelf and no true minimum.", "top_above_the_reactants_eV": {"rev-vdW-DF2": 0.8, "r²SCAN+rVV10": 0.89, "optB88-vdW": 0.87, "RPBE": 0.92, "range": "0.12 eV, 14% of their mean size (0.09 eV without RPBE)"}, "reaction_energy_eV": {"rev-vdW-DF2": 0.07, "r²SCAN+rVV10": 0.11, "optB88-vdW": 0.14, "RPBE": 0.66, "range": "0.59 eV, 241% of their mean size (0.07 eV without RPBE)", "signs": "agree"}, "rates": {"about": "By transition-state theory, at kT/h over the highest in free energy of the top and the two sides, with no tunnelling, diffusion or count of equivalent paths. Where two fragments meet, a constant is per site, and is to be multiplied by both coverages. The adsorbate's atoms vibrate harmonically on a rigid slab, with imaginary modes and those under 50 cm⁻¹ raised to that, which understates the entropy of what is loosely bound.", "°C": [200, 300, 400], "forward": {"rev-vdW-DF2_zero_point_change_to_the_top_eV": -0.17, "rev-vdW-DF2_prefactor_over_the_top_at_300_°C_per_s": "3.9e+12", "log10_rate_constant_per_s": {"rev-vdW-DF2": [5.8, 7.0, 7.9], "r²SCAN+rVV10": [4.8, 6.2, 7.2], "optB88-vdW": [5.0, 6.4, 7.3], "RPBE": [4.5, 5.9, 7.0], "range": [1.3, 1.1, 0.9], "range_without_RPBE": [1.0, 0.8, 0.7]}}, "backward": {"rev-vdW-DF2_zero_point_change_to_the_top_eV": -0.05, "rev-vdW-DF2_prefactor_over_the_top_at_300_°C_per_s": "2.5e+14", "log10_rate_constant_per_s": {"rev-vdW-DF2": [7.1, 8.4, 9.4], "r²SCAN+rVV10": [6.5, 7.9, 9.0], "optB88-vdW": [7.0, 8.4, 9.3], "RPBE": [12.0, 12.5, 12.9], "range": [5.5, 4.6, 3.9], "range_without_RPBE": [0.6, 0.5, 0.4]}}}, "in_rev-vdW-DF2": {"apart": {"Mo(N(CH3)2)*": "Mo to 3 Mo and 3 Si", "Mo(CH3NCH2)*": "Mo to 3 Mo and 3 Si; C to 1 Mo; N to 1 Mo", "H*": "H to 2 Mo"}, "along_the_path": {"before": {"eV_against_the_top_on_the_structures_mesh": -0.81, "parting_C7–H10_Å": 1.1, "bonded": "Mo to 3 Mo and 3 Si"}, "top": {"eV_against_the_top_on_the_structures_mesh": 0.0, "parting_C7–H10_Å": 1.66, "bonded": "Mo to 3 Mo and 3 Si"}, "after": {"eV_against_the_top_on_the_structures_mesh": -0.33, "parting_C7–H10_Å": 2.54, "bonded": "Mo to 3 Mo and 3 Si; H to 1 Mo"}}, "at_the_top": {"bonds_to_the_slab_Å": {"Mo1–Si(s)": [2.41, 2.47, 2.52], "Mo1–Mo(s)": [2.94, 3.04, 3.24]}, "own_bonds_Å": {"Mo1–N6": 1.96, "C2–N6": 1.45, "Mo1–C7": 2.26, "N6–C7": 1.4, "Mo1–H10": 1.8}, "bader_charge_e": 0.18, "bader_charges_e": {"Mo1": 0.73, "C2": 0.36, "N6": -1.09, "C7": 0.24}, "work_function_eV": {"clean": 4.92, "with_it": 4.38}, "d_band_centre_of_the_bonded_atoms_when_clean_eV": -0.35, "largest_move_of_a_slab_atom_Å": 0.15, "wavenumbers_cm-1": "856i 37 57 85 126 141 164 201 228 292 456 543 554 850 942 1030 1052 1088 1164 1244 1389 1421 1432 1444 1583 2884 2925 2942 3010 3015", "structure_Å": "Mo1 0.00 0.00 0.86; C2 -0.30 -1.91 3.36; H3 0.52 -2.54 2.99; H4 -0.19 -1.78 4.45; H5 -1.26 -2.42 3.17; N6 -0.25 -0.62 2.70; C7 -1.33 0.27 2.67; H8 -2.34 -0.17 2.70; H9 -1.24 1.22 3.20; H10 -1.57 0.85 1.13; Mo(s) 0.76 0.58 -2.03; Si(s) -0.88 -1.27 -0.98; Mo(s) -1.76 1.48 -0.98; Mo(s) 1.85 -1.88 -1.02; Si(s) 2.34 0.52 0.09; Si(s) 0.63 2.26 0.09"}}, "run_times": ["a search for a fragment's poses with the learned potential PET-MAD (64 atoms): 627 s on 16 vCPUs (Intel Xeon).", "a search for a step's saddles with the learned potential PET-MAD (64 atoms): 876 s on 16 vCPUs (Intel Xeon).", "rev-vdW-DF2 search for a saddle and its ends in our DFT code, with the learned potential PET-MAD choosing the steps, 2 runs (64 atoms): 791 to 869 s each on 16 vCPUs (AMD EPYC, Intel Xeon).", "rev-vdW-DF2 relaxation of a slab in our DFT code (54 atoms): 20 s on 16 vCPUs (AMD EPYC).", "rev-vdW-DF2 single point on a slab in our DFT code, with a search for lower electronic states, 3 runs (54 to 64 atoms): 17 to 342 s each on 16 vCPUs (AMD EPYC, Intel Xeon).", "r²SCAN+rVV10 single point on a slab in our DFT code, with a search for lower electronic states, 2 runs (54 to 64 atoms): 51 to 310 s each on 16 vCPUs (AMD EPYC).", "optB88-vdW single point on a slab in our DFT code, with a search for lower electronic states, 2 runs (54 to 64 atoms): 35 to 41 s each on 16 vCPUs (AMD EPYC, Intel Xeon).", "RPBE single point on a slab in our DFT code, with a search for lower electronic states, 2 runs (54 to 64 atoms): 41 to 59 s each on 16 vCPUs (Intel Xeon).", "searches for saddles and their ends with a learned potential, and not DFT (64 atoms): 28 s on one shared H100.", "rev-vdW-DF2 force constants of an adsorbate by finite differences in our DFT code, 2 runs (64 atoms): 313 to 1,586 s each on 16 vCPUs (AMD EPYC, Intel Xeon)."]}